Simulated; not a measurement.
{"formula": "BaMgAgAl2", "space_group": "Imm2", "property": "relaxed structure and formation energy", "method": {"name": "r²SCAN", "program": "dft", "known_error": "On alloys and other crystals with few anions or none in our tests, it missed measured formation enthalpies by 0.05 eV per atom and volumes by 1.5% on average. Its competing phases and elements may have used any of our builds. Put on one zero, their energies agreed within 0.13 meV per atom in nine of ten, but about one magnetic run in fifty ended in another state."}, "notes": ["A learned potential took the relaxation's first steps, and DFT finished it. No distortion of lower symmetry was looked for, except any that an order of spins or orbitals brings, so the crystal may be unstable against one.", "The hull is built from a list of measured and predicted phases of these elements, in the same method. Most of those were relaxed by a learned potential and then loosely by DFT, which in a few left the potential's cell as it was.", "In our tests the cohesive energies of 22 transition metals missed by 0.4 eV per atom on average, and a compound carries its elements' errors in proportion.", "The states at the Fermi level are averaged over about 0.1 eV.", "A label such as Al1 counts that element's sites, in the structure's order.", "The formation energy is relative to bcc Ba, hcp Mg, fcc Ag and fcc Al.", "Our list of phases has no other structure of this formula, so none was compared."], "caution": "Some of these results are doubtful; see the notes after them.", "structure": {"cell": {"a": 4.551, "b": 4.71, "c": 11.688}, "sites": [["Ba", "2a", 0, 0, 0], ["Mg", "2b", 0, 0.5, 0.2516], ["Ag", "2a", 0, 0, 0.6173], ["Al", "2a", 0, 0, 0.3836], ["Al", "2b", 0, 0.5, 0.7513]], "relaxed_in": "r²SCAN", "before_relaxation": {"source": "a calculated one from the Alexandria database", "space_group": "Imm2", "cell": {"a": 4.577, "b": 4.716, "c": 11.737}, "sites": [["Ba", "2a", 0, 0, 0], ["Mg", "2b", 0, 0.5, 0.2538], ["Ag", "2a", 0, 0, 0.6198], ["Al", "2a", 0, 0, 0.3867], ["Al", "2b", 0, 0.5, 0.7544]]}}, "values": {"formation_energy_eV_per_atom": -0.226, "energy_above_hull_meV_per_atom": 36, "cohesive_energy_eV_per_atom": 2.99, "band_gap_eV": 0.0, "states_at_fermi_level_per_eV_per_atom": 0.47, "unenhanced_sommerfeld_coefficient_mJ_per_K2_per_mol_of_atoms": 1.1, "density_g_per_cm3": 4.29, "volume_Å3_per_atom": 25.05, "magnetic_order": "ferromagnetic", "kind_of_order_is_decided_in_this_method": false, "net_moment_μB_per_formula_unit": 0.3, "dimensions_of_bonding": 3, "is_polar": true, "nearest_neighbours_Å": {"Ag–Al": 2.73, "Al–Al": 2.75, "Mg–Ag": 2.76, "Ba–Al": 3.55}, "neighbours": {"Ba": "8 Al (4 at 3.55, 2 at 3.72 and 2 at 3.74 Å), 4 Ag at 3.55 Å and 4 Mg (2 at 3.69 and 2 at 3.77 Å)", "Mg": "2 Ag at 2.76 Å, 6 Al (2 at 2.81 and 4 at 3.27 Å) and 4 Ba (2 at 3.69 and 2 at 3.77 Å) [distorted cuboctahedron]", "Ag": "3 Al (1 at 2.73 and 2 at 2.83 Å), 2 Mg at 2.76 Å and 4 Ba at 3.55 Å", "Al1": "1 Ag at 2.73 Å, 2 Al at 2.75 Å, 2 Mg at 2.81 Å and 4 Ba at 3.55 Å", "Al2": "2 Al at 2.75 Å, 2 Ag at 2.83 Å, 4 Mg at 3.27 Å and 4 Ba (2 at 3.72 and 2 at 3.74 Å) [distorted cuboctahedron]"}, "lowest_mixture_of_other_formulas": [{"formula": "Ba21Al40", "space_group": "P31m", "share_of_atoms": 0.554, "formation_energy_eV_per_atom": -0.298, "structure_is_from": "the Materials Project"}, {"formula": "MgAg", "space_group": "Pm-3m", "share_of_atoms": 0.4, "formation_energy_eV_per_atom": -0.211, "structure_is_from": "the Materials Project"}, {"formula": "BaAl4", "space_group": "I4/mmm", "share_of_atoms": 0.045, "formation_energy_eV_per_atom": -0.28, "structure_is_from": "the Materials Project"}], "energy_above_that_mixture_meV_per_atom": 36}, "notes_on_the_results": {"notes": ["The magnetic order is undecided, since no order with opposed spins was tried. DFT often gives a metal weak moments that the real one lacks, so this one's may not be real."]}, "run_times": {"relaxation_and_ground_state": ["The learned potential PET-MAD, first guess at the structure, which DFT may not use (5 atoms): 10 s on 4 vCPUs (Intel Xeon).", "r²SCAN single point, 5 runs (5 atoms): from 9 s (243 k-points, light settings) to 57 s (864 k-points, spin-polarised) on 4 vCPUs (AMD EPYC), summing to 1.8 min.", "r²SCAN relaxation (5 atoms, 320 k-points, spin-polarised, 5 steps): 15 s on 16 vCPUs (AMD EPYC).", "r²SCAN single point with band energies (5 atoms, 864 k-points, bands at 258 k-points, spin-polarised): 24 s on 16 vCPUs (AMD EPYC).", "Together these used 18 vCPU-minutes."]}}